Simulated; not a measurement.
{"formula": "Mn2Fe", "space_group": "Cmcm", "property": "magnetocrystalline anisotropy and orbital moments", "method": {"name": "r²SCAN with spin–orbit coupling, in the projected form, by second variation, summed by tetrahedra", "program": "dft", "known_error": "On 20 ferromagnetic metals in our tests, given their measured structures and orders, it had the measured easy direction for 16 and the anisotropy constant within a factor of two for 10, but another order can reverse its sign. r²SCAN has no unique form for spins that can tilt. On 60 random magnets with small cells, in the DFT code but with smearing, older PAW data and coarser k-meshes, the spin–orbit part in its multicollinear form, which we trust less, differed from the projected form's by a median of 21%, and had the other sign for 6. In the projected form, second variation came within 10% of self-consistent runs for 56 of the 58 of those that had both."}, "notes": ["The anisotropy field is 2K/M, the magnetic hardness is √(K/μ₀M²), and the bound on the energy product is for a coercivity as large as that field.", "The anisotropy is for 0 K, and includes the dipolar energy. We haven't tested the orbital moments against measurements.", "The remaining notes are on the crystal's structure and ground state.", "r²SCAN puts the magnetic metals Cr, Fe and Co too low in energy beside many of their compounds, so one that has been made can seem unstable, most of all where that element is among its competing phases.", "r²SCAN can give a metal moments that are too large, or that the real one lacks, and can choose the wrong order.", "r²SCAN's large moments on Mn made several metals' volumes over 5% too large in our tests."], "values": {"anisotropy_constant_MJ_per_m3": 1.06, "anisotropy_energy_meV_per_magnetic_atom": 0.089, "easy_axis": "a", "hard_axis": "c", "direction_is_clear_of_the_k_point_error": true, "anisotropy_field_T": 3.8, "magnetic_hardness_parameter": 1.64, "bound_on_the_energy_product_kJ_per_m3": 99, "spin_magnetisation_T": 0.7, "orbital_moments_μB": {"spins along a": {"Mn1": 0.006, "Mn2": 0.007, "Fe": 0.049}, "spins along b": {"Mn1": 0.007, "Mn2": 0.006, "Fe": 0.056}}}, "structure": {"cell": {"a": 2.682, "b": 13.938, "c": 4.349}, "sites": [["Mn", "4c", 0, 0.0603, 0.25], ["Mn", "4c", 0, 0.388, 0.25], ["Fe", "4c", 0, 0.7309, 0.25]], "relaxed_in": "r²SCAN", "starting_structure": "a calculated one from the Alexandria database"}, "ground_state": {"method": "r²SCAN", "program": "dft", "energy_above_hull_meV_per_atom": 100, "magnetic_order": "ferrimagnetic"}, "notes_on_the_results": {"notes": ["In the calculated order, spins are parallel out to 2.61 Å, and opposed in all of the Mn1–Mn2 pairs at 2.65 Å and in none of the Fe–Fe pairs at 2.68 Å. An element's sites are numbered as they come in the structure. The real crystal's pattern can be another.", "Spin–orbit coupling is added to the collinear state by second variation. In r²SCAN the spin moments within atomic spheres are Mn1 −3.78, Mn2 3.43, Fe 2.92 μB. The magnetic atoms are taken to be those of Mn1, Mn2 and Fe.", "The easiest direction is a. Spins along b cost 0.089 meV per magnetic atom more, and along c, the hardest, 0.133. The barrier between the first two is K = 1.06 MJ/m³, to within about 0.03 from the k-points and how they are summed.", "In meV per magnetic atom, the energy along b less that along a is made of −0.035 from spin–orbit coupling in second variation with smearing, +0.005 from removing the smearing and +0.120 from the dipolar fields between the atoms (without a sample's shape). Half the change in each element's spin–orbit energy is Mn −0.011, Fe −0.026. That splits what two elements cause together equally between them, and would add up to the first part if second order were exact.", "Orbital moments are means over a site's atoms, projected on orthogonalised (Löwdin) atomic orbitals, in second variation, and positive where parallel to the atom's spin.", "The dipolar part is summed over the spin density of the run without spin–orbit coupling. It leaves out each atom's field on itself, taking an atom to be all the points that lie nearest to it. With touching spheres as the atoms, it would be +0.119 meV per magnetic atom, in place of +0.120.", "In its projected form, r²SCAN sees the spin density only along the direction that is being tested, so a tilt of the spins away from that direction has no exchange field.", "The finest k-mesh has 5,400 points. The directions' energies are summed on it by tetrahedra, which have no smearing but converge more slowly with the k-mesh. The density, the spin and orbital moments and the elements' shares have a Gaussian smearing of 0.1 eV. The PAW data and the cutoff, of 561 eV, are the defaults of the DFT code."]}, "run_times": {"this_property": ["r²SCAN single point (6 atoms, 675 k-points, spin-polarised): 47 s on 4 vCPUs (Intel Xeon).", "NumPy and SciPy, dipolar sum over the spin density: 6 s on 4 vCPUs (Intel Xeon).", "r²SCAN single point with force-theorem magnetic anisotropy, continued from the converged state (6 atoms, 675 k-points, 5,400-point k-mesh for the non-self-consistent bands, spin-polarised): 10 min on 4 vCPUs (Intel Xeon).", "Together these used 45 vCPU-minutes."]}}